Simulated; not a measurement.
{"material": "amorphous Zr₅₀Nb₃₅Ti₁₅ oxide", "nominal_atomic_percent": {"Nb": 11.02, "O": 68.5, "Ti": 4.72, "Zr": 15.75}, "how_its_cells_were_made": "The learned potential PET-MAD-S 1.6 cooled 6 melts of about 100 atoms (starting temperature 3600 to 4100 K) at 79 to 90 K/ps, with its pressure corrected to DFT's, to 45% of their starting temperature, and then to 300 K in a few ps. VASP, in r²SCAN+rVV10 without spin, then relaxed each glass's atoms and volume at 0 K. Springs kept the hot anions from pairing. So fast a quench leaves more disorder than a real glass has, and the composition may really crystallise or unmix.", "cell": "Number 3 of 6. One cell's values scatter about the glass's.", "atoms_in_the_cell": {"Nb": 10, "O": 67, "Ti": 5, "Zr": 16}, "structure": {"method": "A learned potential's quench, last relaxed in r²SCAN+rVV10 by our DFT code.", "cubic_cell_side_angstrom": 10.646, "positions_angstrom": {"Nb": [[2.98, 10.57, 6.53], [2.52, 6.09, 4.13], [7.48, 8.15, 7.74], [3.51, 1.07, 1.56], [5.79, 5.44, 5.89], [9.04, 2.75, 3.15], [0.75, 8.17, 1.35], [8.68, 1.35, 7.97], [0.62, 0.18, 9.49], [5.72, 9.97, 9.47]], "O": [[8.16, 9.63, 6.9], [6.45, 5.78, 4.04], [4.24, 10.38, 2.66], [7.15, 3.07, 3.63], [2.09, 3.77, 6.04], [7.21, 8.91, 4.52], [3.79, 6.0, 5.53], [4.8, 5.42, 7.62], [9.23, 4.44, 4.41], [1.01, 9.04, 8.9], [4.35, 0.13, 8.35], [8.41, 8.65, 1.64], [6.37, 0.53, 4.35], [6.41, 6.7, 1.18], [8.78, 0.6, 3.37], [10.41, 1.49, 1.89], [4.86, 1.03, 0.05], [9.48, 7.34, 4.01], [7.48, 8.65, 9.63], [7.87, 1.34, 6.13], [2.17, 4.14, 3.33], [0.99, 6.32, 2.3], [0.02, 9.83, 0.48], [10.1, 3.95, 2.14], [10.05, 9.96, 5.08], [8.85, 6.92, 8.57], [5.33, 2.87, 9.09], [8.19, 2.9, 9.24], [10.29, 5.25, 7.42], [2.08, 0.81, 8.04], [2.11, 7.84, 4.21], [9.41, 3.0, 7.19], [10.22, 0.38, 7.8], [3.92, 5.77, 2.69], [0.94, 2.13, 9.75], [9.11, 4.92, 10.14], [4.5, 2.48, 2.87], [5.71, 8.69, 7.94], [0.74, 5.76, 4.87], [4.38, 9.55, 5.54], [4.28, 1.64, 5.9], [8.22, 2.37, 1.3], [4.9, 3.88, 4.84], [6.98, 0.75, 8.71], [2.5, 8.15, 1.05], [7.0, 0.13, 0.5], [4.85, 8.88, 0.01], [3.08, 3.88, 8.69], [7.11, 6.63, 6.55], [10.36, 7.79, 6.64], [2.14, 1.49, 2.82], [2.08, 6.36, 7.97], [10.39, 2.28, 4.54], [3.77, 5.8, 0.16], [1.98, 0.92, 5.16], [3.21, 2.91, 0.61], [0.5, 9.29, 2.9], [2.43, 0.38, 0.14], [9.4, 0.91, 10.01], [1.8, 9.27, 6.24], [5.95, 3.87, 0.82], [6.83, 3.98, 6.57], [5.4, 8.1, 3.04], [8.67, 6.04, 2.02], [10.39, 7.27, 10.61], [0.92, 4.49, 0.07], [6.82, 5.7, 9.29]], "Ti": [[0.32, 8.32, 5.12], [5.3, 9.68, 4.06], [10.03, 5.73, 3.24], [8.16, 10.38, 5.06], [2.96, 5.01, 7.3]], "Zr": [[5.63, 4.25, 2.77], [8.45, 4.75, 8.2], [0.45, 0.55, 3.64], [0.01, 4.0, 5.88], [8.22, 6.77, 0.03], [3.03, 2.6, 4.44], [5.07, 4.76, 9.63], [2.36, 4.64, 1.25], [3.33, 1.89, 9.32], [6.14, 2.25, 5.39], [6.7, 2.1, 10.52], [8.85, 10.64, 1.24], [4.52, 7.45, 1.33], [7.48, 7.47, 3.02], [0.34, 7.2, 8.48], [10.07, 3.11, 0.14]]}}, "density": {"method": "The volume that VASP's r²SCAN+rVV10 gave after the learned potential's quench.", "known_error": "It was 4% from the measured density (root mean square) in 45 oxide glasses and dense films.", "g_per_cm3": 5.09}, "thermal_conductivity": {"method": "Calculated by the harmonic theory of Allen and Feldman, in r²SCAN+rVV10 without spin, by our plane-wave PAW DFT code. That relaxed the cell's atoms again at its volume, to 0.003 eV/Å, and found its force constants by perturbation theory, at 500 eV and Γ. They were interpolated to 4×4×4 wavevectors, with the long-ranged forces of the Born charges. A mode's diffusivity sums its couplings to the others by the heat flux, and we gave that sum's delta function a Gaussian's standard deviation of 1.2 meV, which is four spacings of the lower half of the modes. The modes have Bose–Einstein statistics, and the structure is frozen at every temperature. Anharmonicity, the long free paths of sound waves, any electrons' heat and a film's interfaces are left out.", "known_error": "It usually reads low, and it failed its check on films. For about 55 bulk oxide glasses at room temperature, it gave a median 0.8 of the measured value, and 0.65 to 1.1 for eight in ten. About a quarter of those were measured as diffusivities, which we multiplied by our own heat capacities. For 19 oxide and nitride films the median was 0.8 too, but that range was 0.5 to 1.6, and it predicted the changes between one laboratory's films no better than assuming none. In–Zn and In–Ga–Zn oxides read 0.45 to 0.75, and no oxide of Hf or Zr could be checked. Other temperatures are nearly unchecked, and the cold values can be much lower still, as Si₃N₄'s was at 100 K.", "at_300_k_w_per_m_k": 1.03, "along_x_y_and_z_at_300_k_w_per_m_k": [1.04, 1.05, 1.01], "by_temperature_w_per_m_k": {"100 K": 0.483, "150 K": 0.695, "200 K": 0.847, "250 K": 0.955, "300 K": 1.03, "400 K": 1.13, "500 K": 1.18, "600 K": 1.21}}, "dielectric_response": {"method": "Perturbation theory in r²SCAN+rVV10 by our DFT code, on a shifted 2×2×2 mesh, with the ions' part from the harmonic modes at Γ. One soft mode can dominate that part in a cell.", "known_error": "These weren't themselves checked against measurements. In 356 oxide cells both constants were a median 2% above those of a method in VASP, whose static constant erred by about 25% against measured oxides. That one was 1.6 to 1.8 times too high for five of nine films with much La or Zr, and only 0.4 to 0.6 of the four highest measured constants, those of Nb₂O₅, SrTa₂O₆, LaLuO₃ and a bismuth borate.", "electronic_dielectric_constant": 5.1, "static_dielectric_constant": 26.1, "mean_born_charges_e": {"Nb": 6.28, "O": -2.6, "Ti": 5.11, "Zr": 5.36}}, "run_times": ["r²SCAN+rVV10 relaxation, perturbation theory with a field and Allen–Feldman sums in our DFT code (98 atoms): 633 s on 16 vCPUs (AMD EPYC)."]}